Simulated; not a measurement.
{"material": "amorphous SiO₂/largely crystalline HfO₂ with an oxide layer of 75% Ca and 25% Mg", "family": "dipole layers between amorphous silica and largely crystalline hafnia", "design": {"dopant": "Ca", "codopant": "Mg", "share": 25}, "added_cations_1e14_per_cm2": {"Ca": 5.44, "Mg": 1.81}, "method": "Learned potentials made this structure. NEP89 quenched the two films, and PET-MAD relaxed them, and then, with every mass set to 25 u, melted the middle of the stack at 5000 K, held it at 3200 K for 4.5 ps, cooled it to 1400 K in 9 ps and then to 100 K, and relaxed it. r²SCAN at 500 eV (PAW, Γ point, dipole correction) then relaxed it for up to 12 steps, towards 0.12 eV/Å. Atoms tagged 0 stayed where the potentials put them, and those tagged 2 moved as one body. The undoped stacks' and crystalline oxides' values were calculated beforehand in the DFT code, with the same PAW files. A threshold shift is the vacuum step of a blank, which is the same stack with a layer of HfO₂, less this stack's.", "check_against_measurements": "This method missed its check: for six elements, differences between mean shifts were 0.32 V off, where 0.25 was allowed and predicting no change gives 0.44. That supports a large change's direction, and not its size. The other quantities are unchecked. No measured shift was compared for Ca.", "limits": "There is no silicon channel, gate metal or fixed charge, and the layer was put at the interface by hand. The potentials have no explicit long-range electrostatics. PET-MAD's energies favour large dipoles more than r²SCAN's do, so it probably exaggerates differences between layers. The slab's free faces can set its gap. The melt's height is fixed by an assumed volume for each oxide, which the added thickness mostly repeats.", "note": "This is one small glass. Its step scatters from glass to glass by 0.6 to 1.2 V, depending on the layer, so only the mean of many is a prediction. A state's shares are as the DFT code divides it among the atoms, and another division would give other shares.", "zero_of_the_shifts": "The blank only adds HfO₂ to HfO₂, which should shift nothing, yet its vacuum step lies 0.26 ± 0.05 V from that of the stack with no layer, for an unknown cause. So the zero of these shifts is unsure by about that much, and those from the blank were mostly more negative than the measured ones.", "threshold_shift_of_all_cells_V": {"mean": -0.756, "standard_error": 0.079, "cells": 127, "mean_from_the_stack_with_no_layer": -0.495}, "r2SCAN": {"vacuum_step_hafnia_less_silica_eV": -2.265, "slab_gap_eV": 3.405, "highest_filled_state_shares": {"O": 0.95, "Si": 0.04, "Hf": 0.0, "Ca": 0.02, "Mg": 0.0}, "lowest_empty_state_shares": {"O": 0.42, "Si": 0.0, "Hf": 0.58, "Ca": 0.0, "Mg": 0.0}, "threshold_shift_V": 1.174, "largest_force_left_eV_per_angstrom": 0.187, "dopants": {"Ca": {"effective_coordination_number": 5.48, "oxygen_bond_angstrom": 2.346, "share_of_its_oxygens_on_Si": 0.52, "share_of_its_oxygens_on_Hf": 0.62}, "Mg": {"effective_coordination_number": 4.02, "oxygen_bond_angstrom": 2.002, "share_of_its_oxygens_on_Si": 0.56, "share_of_its_oxygens_on_Hf": 0.56}}, "Si_O_Si_bridges": 42, "oxygens_on_one_Si": 13, "O_O_bonds": 0}, "structure_from_the_learned_potentials": {"cell_angstrom": [10.5, 10.5, 29.0], "elements": "O O O Si O O Si Si O O O O O O Si O O Si Si O O O Si O O Si Si Si Si O O O Si Si O O O O O O O O O Si O Si O O O O O O Si Si Si O Si O Si O Si O O Si O Si Si O O O O O O O Hf Hf O O O Hf O O O Hf O Hf Hf O O O O Hf O Hf O O Hf O Hf O Hf O O Hf O Hf O O O O O O Hf O O O O Hf Hf Hf O O O O O Hf O Hf O O O Hf Hf Hf O O Hf O Hf O O O O O Ca Ca Ca O O Mg O Ca Mg Ca O Ca O O O O", "tags": "0101010001001100011110011111000000101000011100110011001110000000111100112121111221111222211111112111122221221222211122112221111212112112212211211111111111111111", "positions_angstrom": [[1.491, 1.993, 9.013], [2.28, 3.781, 10.652], [9.067, 2.102, 5.507], [4.312, 1.383, 11.714], [9.126, 8.83, 7.664], [2.89, 5.184, 12.749], [10.117, 4.784, 8.388], [3.852, 3.66, 6.676], [1.049, 8.034, 7.731], [5.666, 8.215, 10.193], [8.272, 7.332, 5.664], [5.706, 0.946, 8.234], [7.302, 2.265, 9.845], [0.188, 10.214, 9.014], [5.2, 6.271, 7.29], [8.322, 10.027, 5.469], [3.523, 3.583, 8.236], [0.638, 0.922, 9.972], [2.487, 5.427, 15.983], [1.058, 4.704, 16.369], [8.021, 6.991, 10.98], [2.605, 4.09, 5.764], [10.39, 8.672, 8.667], [1.545, 0.082, 11.09], [10.382, 6.177, 12.156], [7.425, 1.46, 11.304], [7.452, 9.776, 13.45], [2.468, 3.726, 12.268], [1.323, 4.971, 6.138], [8.034, 4.657, 5.861], [4.728, 7.453, 6.284], [4.507, 6.543, 8.738], [7.152, 0.854, 8.985], [3.943, 8.838, 6.58], [3.111, 8.322, 10.586], [4.949, 4.838, 6.586], [10.267, 7.786, 9.999], [9.481, 3.463, 7.684], [6.614, 1.457, 5.788], [8.233, 0.871, 7.766], [0.058, 4.29, 5.398], [7.435, 10.473, 10.302], [3.732, 2.659, 12.649], [4.236, 8.015, 9.43], [1.112, 4.947, 7.766], [1.286, 8.006, 6.119], [10.075, 1.65, 10.901], [5.874, 1.383, 11.936], [4.82, 10.1, 6.154], [6.773, 6.34, 7.552], [9.853, 5.084, 9.97], [1.713, 8.641, 12.768], [9.26, 3.594, 6.067], [5.319, 1.043, 6.644], [2.822, 2.797, 9.461], [5.767, 6.301, 12.157], [6.503, 7.51, 11.455], [9.29, 6.03, 7.749], [9.034, 8.709, 6.04], [0.013, 8.662, 5.39], [8.076, 6.075, 6.668], [2.578, 8.879, 5.73], [1.52, 6.485, 5.641], [8.101, 0.973, 6.143], [6.622, 8.746, 12.557], [2.562, 9.429, 11.655], [9.58, 6.571, 10.828], [3.584, 4.351, 15.421], [3.565, 8.89, 8.159], [4.25, 2.17, 6.248], [3.847, 1.764, 10.208], [8.164, 0.52, 12.616], [6.958, 5.388, 22.903], [9.141, 3.435, 17.703], [4.246, 5.625, 23.003], [5.694, 0.54, 16.263], [0.973, 10.019, 15.241], [2.607, 0.748, 19.47], [9.334, 1.334, 15.025], [4.363, 1.722, 23.042], [8.27, 0.273, 23.045], [4.014, 1.621, 16.581], [1.361, 1.88, 17.004], [9.11, 9.506, 19.087], [6.299, 9.301, 16.917], [7.028, 7.315, 22.217], [1.464, 3.581, 21.434], [5.325, 7.338, 23.436], [0.044, 3.505, 23.022], [9.557, 6.066, 18.138], [2.115, 6.73, 15.047], [10.335, 0.642, 16.504], [2.49, 6.853, 19.916], [2.856, 2.225, 18.293], [8.276, 1.526, 20.69], [2.3, 3.862, 19.536], [9.621, 9.095, 22.838], [9.796, 6.764, 15.491], [2.395, 8.886, 19.085], [4.07, 9.283, 18.161], [7.985, 2.267, 18.719], [8.087, 8.073, 23.61], [8.374, 6.198, 21.072], [9.237, 5.125, 22.597], [5.754, 1.972, 21.61], [4.048, 5.418, 19.143], [2.777, 2.132, 21.961], [4.957, 5.412, 21.188], [0.545, 9.638, 19.534], [2.392, 5.038, 22.44], [3.041, 0.014, 23.202], [8.546, 9.029, 21.128], [6.448, 3.894, 21.455], [4.542, 3.645, 18.372], [3.275, 9.301, 20.928], [7.161, 4.035, 19.628], [10.32, 6.785, 23.083], [4.236, 8.952, 22.672], [5.844, 8.761, 18.844], [7.782, 2.379, 14.157], [4.694, 3.672, 23.517], [5.554, 0.033, 23.163], [8.082, 3.312, 22.501], [9.245, 0.81, 18.234], [7.8, 7.972, 18.653], [7.771, 5.925, 18.8], [8.836, 3.986, 14.591], [9.448, 1.817, 22.379], [6.671, 1.898, 17.25], [0.269, 0.367, 22.99], [1.495, 7.861, 17.613], [9.36, 4.912, 16.256], [6.89, 0.132, 21.537], [0.702, 8.102, 15.883], [9.701, 9.176, 17.042], [2.94, 7.365, 22.898], [1.75, 0.236, 21.469], [7.406, 5.568, 16.84], [1.356, 6.842, 21.691], [5.861, 8.786, 21.269], [0.424, 1.871, 20.931], [0.226, 5.206, 20.96], [0.898, 8.811, 21.806], [6.899, 10.385, 19.427], [1.014, 5.572, 18.607], [7.95, 7.919, 16.08], [5.068, 4.724, 13.404], [7.879, 2.852, 12.233], [3.143, 5.844, 17.438], [1.633, 6.673, 12.976], [8.661, 9.072, 14.215], [2.38, 2.408, 14.976], [5.231, 3.498, 16.51], [10.398, 10.334, 13.08], [1.245, 3.095, 13.102], [9.91, 3.713, 11.891], [3.747, 10.437, 12.23], [6.524, 0.211, 14.492], [5.615, 6.659, 18.942], [6.053, 3.044, 14.816]]}, "structure_after_r2SCAN": {"cell_angstrom": [10.5, 10.5, 29.0], "elements": "O O O Si O O Si Si O O O O O O Si O O Si Si O O O Si O O Si Si Si Si O O O Si Si O O O O O O O O O Si O Si O O O O O O Si Si Si O Si O Si O Si O O Si O Si Si O O O O O O O Hf Hf O O O Hf O O O Hf O Hf Hf O O O O Hf O Hf O O Hf O Hf O Hf O O Hf O Hf O O O O O O Hf O O O O Hf Hf Hf O O O O O Hf O Hf O O O Hf Hf Hf O O Hf O Hf O O O O O Ca Ca Ca O O Mg O Ca Mg Ca O Ca O O O O", "tags": "0101010001001100011110011111000000101000011100110011001110000000111100112121111221111222211111112111122221221222211122112221111212112112212211211111111111111111", "positions_angstrom": [[1.491, 1.993, 9.013], [2.303, 3.751, 10.636], [9.067, 2.102, 5.507], [4.402, 1.387, 11.634], [9.126, 8.83, 7.664], [3.001, 5.151, 12.658], [10.117, 4.784, 8.388], [3.852, 3.66, 6.676], [1.049, 8.034, 7.731], [5.747, 8.292, 10.055], [8.272, 7.332, 5.664], [5.706, 0.946, 8.234], [7.313, 2.302, 9.778], [0.198, 10.216, 9.004], [5.2, 6.271, 7.29], [8.322, 10.027, 5.469], [3.523, 3.583, 8.236], [0.689, 0.888, 9.969], [2.98, 5.456, 15.72], [1.541, 4.839, 16.199], [8.083, 6.998, 10.925], [2.605, 4.09, 5.764], [10.39, 8.672, 8.667], [1.6, 0.003, 11.072], [10.495, 6.205, 12.111], [7.506, 1.562, 11.257], [7.524, 9.832, 13.34], [2.577, 3.687, 12.24], [1.323, 4.971, 6.138], [8.034, 4.657, 5.861], [4.728, 7.453, 6.284], [4.507, 6.543, 8.738], [7.152, 0.854, 8.985], [3.943, 8.838, 6.58], [3.204, 8.308, 10.642], [4.949, 4.838, 6.586], [10.329, 7.802, 10.004], [9.481, 3.463, 7.684], [6.614, 1.457, 5.788], [8.233, 0.871, 7.766], [0.058, 4.29, 5.398], [7.536, 10.53, 10.308], [3.878, 2.671, 12.568], [4.271, 8.026, 9.41], [1.112, 4.947, 7.766], [1.286, 8.006, 6.119], [10.168, 1.601, 10.965], [5.95, 1.456, 11.853], [4.82, 10.1, 6.154], [6.773, 6.34, 7.552], [9.888, 5.092, 9.966], [1.88, 8.645, 12.905], [9.26, 3.594, 6.067], [5.319, 1.043, 6.644], [2.833, 2.779, 9.439], [5.776, 6.417, 12.015], [6.575, 7.588, 11.331], [9.29, 6.03, 7.749], [9.034, 8.709, 6.04], [0.013, 8.662, 5.39], [8.076, 6.075, 6.668], [2.578, 8.879, 5.73], [1.52, 6.485, 5.641], [8.101, 0.973, 6.143], [6.731, 8.829, 12.392], [2.654, 9.423, 11.702], [9.639, 6.582, 10.812], [3.939, 4.258, 15.193], [3.565, 8.89, 8.159], [4.25, 2.17, 6.248], [3.856, 1.722, 10.152], [8.16, 0.692, 12.629], [7.628, 5.523, 22.64], [9.397, 3.184, 17.006], [4.916, 5.76, 22.74], [5.918, 0.262, 16.31], [1.481, 10.441, 14.967], [3.146, 0.837, 19.138], [9.581, 1.344, 14.791], [5.032, 1.857, 22.779], [8.94, 0.408, 22.782], [4.369, 1.646, 16.396], [1.756, 2.084, 16.795], [9.786, 9.569, 18.813], [7.105, 9.246, 16.807], [7.697, 7.45, 21.953], [2.134, 3.716, 21.17], [5.994, 7.473, 23.172], [0.714, 3.64, 22.759], [10.121, 5.598, 18.034], [2.676, 6.782, 14.805], [10.708, 0.882, 16.277], [3.126, 7.077, 19.602], [3.279, 2.386, 18.008], [8.89, 1.677, 20.45], [2.876, 4.075, 19.27], [10.29, 9.23, 22.575], [10.516, 6.929, 15.34], [3.094, 9.109, 18.739], [4.872, 9.61, 17.837], [8.378, 2.226, 18.382], [8.756, 8.208, 23.346], [9.043, 6.333, 20.808], [9.906, 5.26, 22.333], [6.423, 2.106, 21.346], [4.618, 5.501, 18.836], [3.446, 2.266, 21.697], [5.626, 5.547, 20.925], [1.206, 9.607, 19.241], [3.062, 5.172, 22.176], [3.71, 0.149, 22.939], [9.215, 9.163, 20.864], [7.118, 4.028, 21.191], [5.069, 3.723, 18.098], [3.975, 9.473, 20.634], [7.747, 4.07, 19.313], [10.989, 6.92, 22.819], [4.905, 9.086, 22.409], [6.571, 8.793, 18.654], [8.16, 2.607, 14.04], [5.363, 3.807, 23.254], [6.224, 0.167, 22.899], [8.751, 3.447, 22.238], [9.851, 0.912, 18.124], [8.523, 7.977, 18.53], [8.322, 5.96, 18.522], [9.387, 4.127, 14.24], [10.117, 1.952, 22.116], [6.977, 1.749, 17.028], [0.938, 0.502, 22.726], [2.327, 8.275, 17.113], [9.942, 4.967, 15.986], [7.56, 0.267, 21.273], [1.394, 8.379, 15.42], [10.33, 9.338, 16.746], [3.609, 7.5, 22.635], [2.419, 0.37, 21.206], [8.096, 5.812, 16.54], [2.026, 6.977, 21.428], [6.53, 8.921, 21.006], [1.095, 1.998, 20.662], [0.896, 5.356, 20.724], [1.568, 8.946, 21.542], [7.564, 10.502, 19.17], [1.645, 5.864, 18.317], [8.586, 7.977, 15.757], [5.27, 4.71, 13.159], [8.024, 2.985, 12.093], [3.707, 5.931, 17.143], [1.786, 6.638, 12.866], [8.862, 9.155, 13.915], [2.807, 2.046, 14.707], [5.545, 3.36, 16.224], [10.451, 10.625, 12.931], [1.412, 2.976, 13.075], [10.12, 3.778, 11.864], [3.817, 10.477, 12.224], [6.496, -0.004, 14.453], [6.196, 6.746, 18.645], [6.494, 3.364, 14.608]]}, "run_times": ["melt and quench of 2 cells with the learned potential PET-MAD, 64 runs (160 atoms): 1,933 to 5,438 s each on 4 vCPUs (AMD EPYC, Intel Xeon).", "r²SCAN relaxation, 127 runs (160 atoms): 93 to 488 s each on 16 vCPUs (AMD EPYC, Intel Xeon).", "HSE06 single point, 4 runs (160 atoms): 426 to 916 s each on 16 vCPUs (AMD EPYC, Intel Xeon)."]}